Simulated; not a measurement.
{"material": "amorphous SiO₂/largely crystalline HfO₂ with an oxide layer of 75% Be and 25% Th", "family": "dipole layers between amorphous silica and largely crystalline hafnia", "design": {"dopant": "Be", "codopant": "Th", "share": 25}, "added_cations_1e14_per_cm2": {"Be": 5.44, "Th": 1.81}, "method": "Learned potentials made this structure. NEP89 quenched the two films, and PET-MAD relaxed them, and then, with every mass set to 25 u, melted the middle of the stack at 5000 K, held it at 3200 K for 4.5 ps, cooled it to 1400 K in 9 ps and then to 100 K, and relaxed it. r²SCAN at 500 eV (PAW, Γ point, dipole correction) then relaxed it for up to 12 steps, towards 0.12 eV/Å. Atoms tagged 0 stayed where the potentials put them, and those tagged 2 moved as one body. The undoped stacks' and crystalline oxides' values were calculated beforehand in the DFT code, with the same PAW files. A threshold shift is the vacuum step of a blank, which is the same stack with a layer of HfO₂, less this stack's.", "check_against_measurements": "This method missed its check: for six elements, differences between mean shifts were 0.32 V off, where 0.25 was allowed and predicting no change gives 0.44. That supports a large change's direction, and not its size. The other quantities are unchecked. No measured shift was compared for Be. No measured shift was compared for Th.", "limits": "There is no silicon channel, gate metal or fixed charge, and the layer was put at the interface by hand. The potentials have no explicit long-range electrostatics. PET-MAD's energies favour large dipoles more than r²SCAN's do, so it probably exaggerates differences between layers. The slab's free faces can set its gap. The melt's height is fixed by an assumed volume for each oxide, which the added thickness mostly repeats.", "note": "This is one small glass. Its step scatters from glass to glass by 0.6 to 1.2 V, depending on the layer, so only the mean of many is a prediction. A state's shares are as the DFT code divides it among the atoms, and another division would give other shares.", "zero_of_the_shifts": "The blank only adds HfO₂ to HfO₂, which should shift nothing, yet its vacuum step lies 0.26 ± 0.05 V from that of the stack with no layer, for an unknown cause. So the zero of these shifts is unsure by about that much, and those from the blank were mostly more negative than the measured ones. This layer's mean shift is negative from the blank and positive from the stack with no layer, so the calculation doesn't show which way it moves a threshold.", "threshold_shift_of_all_cells_V": {"mean": -0.109, "standard_error": 0.065, "cells": 127, "mean_from_the_stack_with_no_layer": 0.157}, "r2SCAN": {"vacuum_step_hafnia_less_silica_eV": -1.368, "slab_gap_eV": 3.945, "highest_filled_state_shares": {"Si": 0.01, "O": 0.91, "Hf": 0.01, "Th": 0.04, "Be": 0.03}, "lowest_empty_state_shares": {"Si": 0.0, "O": 0.4, "Hf": 0.54, "Th": 0.06, "Be": 0.0}, "threshold_shift_V": -0.258, "largest_force_left_eV_per_angstrom": 0.082, "dopants": {"Be": {"effective_coordination_number": 3.16, "oxygen_bond_angstrom": 1.567, "share_of_its_oxygens_on_Si": 0.44, "share_of_its_oxygens_on_Hf": 0.62}, "Th": {"effective_coordination_number": 5.65, "oxygen_bond_angstrom": 2.315, "share_of_its_oxygens_on_Si": 0.17, "share_of_its_oxygens_on_Hf": 0.67}}, "Si_O_Si_bridges": 42, "oxygens_on_one_Si": 12, "O_O_bonds": 0}, "structure_from_the_learned_potentials": {"cell_angstrom": [10.5, 10.5, 28.0], "elements": "Si Si O O Si O O Si O Si Si Si O O O O Si Si O O O O Si O O O O O Si O Si O O O O O Si O Si O Si O O O O O O O O O Si O Si Si Si Si O Si O O O O O Si Si O O O O O O Si O O O O O O Hf O O O O O Hf O O Hf O Hf O O Hf O O O Hf Hf O Hf Hf O O Hf O O O O Hf Hf O Hf Hf Hf O O O O Hf O O O O O O O Hf O Hf Hf O O Hf O O O O Hf Hf Hf O Hf O O O Th O Be O O Be Be O O O Be O Be Th O O Be", "tags": "100111101110010111010010101001011010100111000111111010001110000100111010112212212112222221111121121222211212222121211112221111112122212121211122111111111111111111", "positions_angstrom": [[2.275, 4.001, 16.177], [10.06, 7.42, 6.265], [2.42, 7.739, 7.403], [3.475, 8.324, 9.851], [10.17, 1.589, 12.834], [0.893, 3.351, 9.565], [6.7, 3.952, 10.773], [6.4, 3.985, 6.811], [6.134, 0.251, 10.868], [2.57, 2.299, 13.601], [6.421, 3.939, 12.384], [7.18, 6.887, 5.958], [9.618, 8.591, 7.316], [6.679, 2.522, 13.214], [2.889, 2.609, 8.327], [0.289, 9.677, 9.616], [10.369, 3.929, 10.653], [7.617, 4.696, 9.607], [6.654, 5.325, 5.868], [0.244, 5.351, 11.213], [2.307, 5.9, 5.607], [6.117, 7.909, 5.228], [3.466, 4.274, 11.596], [0.992, 3.598, 6.801], [4.003, 4.203, 10.05], [8.722, 7.001, 5.399], [6.486, 8.157, 11.611], [6.251, 1.048, 8.375], [8.091, 9.01, 7.681], [4.79, 4.065, 12.624], [3.432, 8.661, 8.253], [2.352, 0.136, 10.638], [10.183, 0.203, 12.036], [0.709, 1.144, 8.248], [9.034, 4.035, 9.799], [4.889, 4.062, 7.38], [7.855, 7.469, 11.075], [2.571, 5.163, 8.082], [4.986, 8.916, 5.853], [1.952, 8.431, 12.169], [1.561, 0.092, 9.188], [8.909, 8.681, 10.878], [0.806, 8.001, 5.36], [0.138, 6.085, 7.025], [6.625, 2.439, 6.23], [4.374, 8.338, 14.817], [8.589, 0.762, 10.061], [8.353, 4.475, 15.344], [10.066, 2.866, 11.876], [7.584, 6.316, 9.938], [2.956, 9.186, 11.188], [2.778, 10.134, 8.246], [9.618, 10.086, 10.638], [1.266, 2.675, 8.136], [3.678, 4.028, 8.447], [6.469, 0.862, 6.75], [2.765, 5.594, 12.072], [5.863, 9.611, 11.998], [0.742, 4.119, 15.705], [7.447, 4.266, 8.01], [7.717, 10.283, 6.694], [4.834, 8.659, 7.459], [3.55, 8.438, 5.166], [7.074, 0.339, 9.586], [1.484, 5.181, 6.856], [7.299, 7.582, 7.444], [2.646, 2.912, 12.099], [7.391, 9.335, 9.075], [7.02, 5.164, 13.187], [5.354, 0.035, 5.825], [4.271, 9.466, 12.116], [2.321, 7.546, 5.788], [1.487, 7.601, 15.78], [6.403, 10.23, 13.394], [3.811, 4.327, 22.783], [6.256, 7.821, 22.83], [7.932, 0.903, 19.149], [6.576, 6.069, 21.018], [7.693, 0.821, 21.298], [2.921, 5.315, 16.838], [3.855, 6.066, 20.822], [8.963, 1.578, 13.97], [0.047, 0.842, 19.089], [9.11, 9.569, 20.822], [7.693, 4.32, 21.304], [9.064, 7.821, 22.779], [3.81, 0.822, 22.774], [2.444, 7.818, 21.3], [6.251, 0.817, 22.823], [8.392, 6.222, 14.265], [5.274, 7.438, 18.308], [0.965, 1.876, 13.848], [9.587, 9.434, 18.738], [5.829, 9.591, 16.77], [9.057, 0.823, 22.775], [10.351, 1.874, 16.874], [9.64, 2.994, 15.444], [10.358, 6.069, 22.407], [10.453, 4.207, 18.53], [2.444, 4.32, 21.304], [5.109, 9.567, 22.402], [6.575, 2.571, 21.016], [1.33, 9.57, 21.02], [6.749, 4.564, 16.908], [8.332, 9.694, 17.211], [6.255, 4.316, 22.834], [5.536, 3.782, 15.374], [9.103, 2.574, 20.822], [5.107, 6.068, 22.41], [2.441, 0.821, 21.303], [3.854, 2.577, 20.824], [9.414, 5.842, 18.805], [7.696, 7.819, 21.304], [3.976, 2.724, 18.74], [1.325, 6.068, 21.013], [7.969, 2.639, 17.012], [2.623, 2.678, 17.112], [10.439, 7.497, 18.241], [9.324, 2.565, 18.742], [9.062, 4.327, 22.78], [3.857, 9.567, 20.818], [1.324, 2.57, 21.013], [2.768, 0.919, 19.141], [2.746, 7.705, 19.082], [2.8, 4.321, 19.286], [7.95, 7.806, 15.273], [1.464, 0.864, 17.557], [8.104, 6.035, 17.342], [10.356, 9.568, 22.409], [3.772, 5.999, 18.58], [1.006, 7.817, 22.83], [1.0, 0.821, 22.832], [5.106, 2.57, 22.409], [5.325, 1.252, 18.273], [1.004, 4.317, 22.83], [7.935, 4.228, 19.178], [3.813, 7.82, 22.772], [7.024, 0.772, 17.316], [10.355, 2.57, 22.407], [7.118, 7.85, 17.135], [8.013, 7.943, 19.135], [4.64, 10.233, 15.071], [6.58, 9.568, 21.01], [9.103, 6.071, 20.822], [8.669, 6.753, 12.265], [4.159, 9.447, 18.463], [5.204, 4.309, 18.238], [4.922, 6.898, 15.14], [3.56, 1.109, 14.001], [2.965, 3.573, 14.658], [0.863, 8.045, 17.051], [4.459, 4.433, 14.358], [3.242, 10.42, 16.591], [5.993, 6.328, 16.115], [6.402, 1.212, 15.304], [10.093, 6.132, 12.273], [10.373, 6.11, 13.79], [7.214, 1.059, 13.793], [2.158, 6.943, 13.866], [0.741, 9.56, 17.414], [4.097, 5.889, 14.414], [6.104, 2.596, 14.689]]}, "structure_after_r2SCAN": {"cell_angstrom": [10.5, 10.5, 28.0], "elements": "Si Si O O Si O O Si O Si Si Si O O O O Si Si O O O O Si O O O O O Si O Si O O O O O Si O Si O Si O O O O O O O O O Si O Si Si Si Si O Si O O O O O Si Si O O O O O O Si O O O O O O Hf O O O O O Hf O O Hf O Hf O O Hf O O O Hf Hf O Hf Hf O O Hf O O O O Hf Hf O Hf Hf Hf O O O O Hf O O O O O O O Hf O Hf Hf O O Hf O O O O Hf Hf Hf O Hf O O O Th O Be O O Be Be O O O Be O Be Th O O Be", "tags": "100111101110010111010010101001011010100111000111111010001110000100111010112212212112222221111121121222211212222121211112221111112122212121211122111111111111111111", "positions_angstrom": [[2.488, 3.876, 16.128], [10.06, 7.42, 6.265], [2.42, 7.739, 7.403], [3.491, 8.313, 9.842], [10.279, 1.545, 12.77], [0.926, 3.361, 9.561], [6.685, 3.85, 10.685], [6.4, 3.985, 6.811], [6.144, 0.235, 10.851], [2.707, 2.172, 13.569], [6.501, 3.841, 12.3], [7.18, 6.887, 5.958], [9.618, 8.591, 7.316], [6.76, 2.407, 13.1], [2.889, 2.609, 8.327], [0.305, 9.637, 9.556], [10.38, 3.926, 10.626], [7.649, 4.627, 9.6], [6.654, 5.325, 5.868], [0.164, 5.402, 11.075], [2.307, 5.9, 5.607], [6.117, 7.909, 5.228], [3.524, 4.142, 11.576], [0.992, 3.598, 6.801], [4.04, 4.178, 10.03], [8.722, 7.001, 5.399], [6.503, 8.106, 11.546], [6.251, 1.048, 8.375], [8.091, 9.01, 7.681], [4.878, 4.006, 12.575], [3.432, 8.661, 8.253], [2.352, 0.11, 10.636], [10.264, 0.178, 11.947], [0.709, 1.144, 8.248], [9.02, 3.869, 9.803], [4.889, 4.062, 7.38], [7.899, 7.428, 11.071], [2.571, 5.163, 8.082], [4.986, 8.916, 5.853], [1.983, 8.381, 12.148], [1.564, 0.085, 9.183], [8.921, 8.655, 10.807], [0.806, 8.001, 5.36], [0.138, 6.085, 7.025], [6.625, 2.439, 6.23], [4.663, 8.251, 14.72], [8.61, 0.737, 10.034], [8.556, 4.314, 15.212], [10.198, 2.88, 11.891], [7.664, 6.235, 9.971], [2.973, 9.164, 11.181], [2.778, 10.134, 8.246], [9.641, 10.05, 10.58], [1.266, 2.675, 8.136], [3.678, 4.028, 8.447], [6.469, 0.862, 6.75], [2.711, 5.384, 12.077], [5.902, 9.564, 11.951], [0.948, 4.021, 15.686], [7.447, 4.266, 8.01], [7.717, 10.283, 6.694], [4.834, 8.659, 7.459], [3.55, 8.438, 5.166], [7.084, 0.336, 9.574], [1.484, 5.181, 6.856], [7.299, 7.582, 7.444], [2.804, 2.722, 12.051], [7.376, 9.333, 9.06], [7.184, 5.047, 13.052], [5.354, 0.035, 5.825], [4.31, 9.437, 12.088], [2.321, 7.546, 5.788], [1.718, 7.437, 15.772], [6.526, 10.152, 13.332], [4.186, 4.178, 22.704], [6.631, 7.672, 22.752], [8.283, 0.737, 19.053], [6.95, 5.921, 20.94], [8.067, 0.673, 21.22], [3.181, 5.165, 16.778], [4.23, 5.917, 20.744], [9.072, 1.493, 13.898], [0.386, 0.738, 19.04], [9.484, 9.42, 20.743], [8.068, 4.172, 21.226], [9.438, 7.673, 22.701], [4.184, 0.673, 22.695], [2.819, 7.67, 21.222], [6.626, 0.668, 22.745], [8.508, 6.12, 14.225], [5.551, 7.245, 18.064], [1.072, 1.804, 13.812], [9.853, 9.349, 18.654], [6.118, 9.489, 16.683], [9.432, 0.675, 22.696], [10.61, 1.722, 16.789], [9.877, 2.86, 15.374], [10.732, 5.92, 22.329], [10.755, 4.096, 18.413], [2.819, 4.172, 21.226], [5.484, 9.418, 22.324], [6.949, 2.423, 20.938], [1.704, 9.421, 20.942], [6.984, 4.452, 16.714], [8.614, 9.594, 17.114], [6.63, 4.168, 22.756], [5.683, 3.696, 15.254], [9.478, 2.426, 20.744], [5.481, 5.919, 22.332], [2.816, 0.672, 21.224], [4.229, 2.428, 20.745], [9.684, 5.711, 18.706], [8.071, 7.67, 21.225], [4.281, 2.572, 18.649], [1.7, 5.92, 20.935], [8.244, 2.541, 16.932], [2.882, 2.546, 17.037], [10.706, 7.383, 18.2], [9.638, 2.457, 18.664], [9.436, 4.178, 22.702], [4.232, 9.418, 20.739], [1.699, 2.421, 20.934], [3.102, 0.77, 19.062], [3.09, 7.567, 19.016], [3.135, 4.162, 19.211], [8.331, 7.771, 15.221], [1.739, 0.733, 17.497], [8.327, 5.888, 17.266], [10.731, 9.42, 22.331], [4.071, 5.842, 18.481], [1.381, 7.668, 22.752], [1.375, 0.672, 22.753], [5.481, 2.421, 22.33], [5.655, 1.118, 18.222], [1.379, 4.168, 22.752], [8.29, 4.081, 19.145], [4.188, 7.671, 22.694], [7.319, 0.668, 17.22], [10.73, 2.421, 22.328], [7.432, 7.751, 16.996], [8.302, 7.828, 19.043], [4.87, 10.128, 15.009], [6.955, 9.419, 20.932], [9.478, 5.923, 20.743], [8.745, 6.824, 12.299], [4.472, 9.298, 18.383], [5.497, 4.166, 18.099], [5.167, 6.798, 14.96], [3.67, 0.975, 14.0], [3.123, 3.458, 14.587], [1.103, 7.923, 17.019], [4.581, 4.354, 14.268], [3.512, 10.277, 16.565], [6.388, 6.226, 15.777], [6.588, 1.149, 15.235], [10.149, 6.145, 12.228], [10.485, 5.989, 13.721], [7.37, 0.986, 13.714], [2.261, 6.836, 13.816], [0.992, 9.445, 17.334], [4.238, 5.814, 14.337], [6.227, 2.496, 14.58]]}, "run_times": ["melt and quench of 2 cells with the learned potential PET-MAD, 64 runs (162 atoms): 2,350 to 7,315 s each on 4 vCPUs (AMD EPYC, Intel Xeon).", "r²SCAN relaxation, 128 runs (162 atoms): 141 to 1,270 s each on 16 vCPUs (AMD EPYC, Intel Xeon).", "HSE06 single point, 4 runs (162 atoms): 645 to 1,052 s each on 16 vCPUs (AMD EPYC, Intel Xeon)."]}